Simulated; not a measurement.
{"formula": "Ag2Ga2Se3S", "space_group": "C2", "property": "point defect", "of": {"defect": "Si on Ga's site"}, "method": {"name": "r²SCAN supercell at one k-point, searched from several starting structures in PBEsol, corrected for its size, and set against HSE06's band edges", "program": "VASP 6.6.1, with our DFT code for the band edges and the permittivity, and pydefect 0.10.1 for the correction", "known_error": "Twenty donors' levels were 0.15 eV from measured ones on average, but the seven deeper than 0.1 eV were 0.4 off and the worst 1.4; formation energies were 0.5 eV off for Schottky and Frenkel pairs, nearly all in halides, and a like calculation of neutral oxygen vacancies was 0.8 eV off."}, "notes": ["Charges from +1 to −1 were calculated, in a supercell of 48 atoms whose images lie 10.9 Å apart. There, at one mean-value k-point, away from Γ, VASP relaxed eleven defect structures with PBEsol, and then, with r²SCAN, the best at each charge that the defect held. A relaxation stops, often at its first step in the second functional, once it is predicted to gain under 4 meV more in the first or 8 meV in the second, and that gain is counted. One that runs out of steps may have up to 50 meV left. The size correction (after Kumagai and Oba) uses a static permittivity of 10.1 to 10.4 by axis.", "Only the nearest neighbours are listed, so longer bonds may be left out.", "The remaining notes are on the crystal's structure and ground state.", "r²SCAN puts Cu's and Ag's filled d levels too high, so such a compound's gap is typically 0.6 to 1.1 eV too narrow, and can close."], "values": {"host_band_gap_eV": 1.64, "stable_charges": [1, 0], "transition_levels": [{"charges": "+1/0", "above_valence_band_eV": 1.63, "below_conduction_band_eV": 0.02, "kind": "shallow donor"}], "formation_energy_with_fermi_level_at_valence_band_top_eV": {"+1": -0.25, "0": 1.38, "-1": 3.62}, "formation_energy_with_fermi_level_in_mid_gap_eV": 0.57, "growth_for_these_energies": {"favours_the_defect": "most", "chemical_potentials_from_elements_at_0_K_eV": {"Si": -0.99, "Ga": -1.25}, "in_equilibrium_with": ["elemental Ag", "solid AgGaSe₂ from the Materials Project", "solid SiS₂ from the Materials Project"]}}, "structure": {"cell": {"a": 12.29, "b": 6.011, "c": 5.883, "beta": 118.43}, "sites": [["Ag", "4c", 0.1139, 0, 0.8276], ["Ga", "4c", 0.1246, 0.4961, 0.3764], ["Se", "2a", 0, 0.7206, 0], ["Se", "4c", 0.2429, 0.2359, 0.2699], ["S", "2b", 0, 0.3002, 0.5]], "relaxed_in": "r²SCAN", "starting_structure": "a calculated one from the Materials Project"}, "ground_state": {"method": "r²SCAN", "program": "our DFT code", "energy_above_hull_meV_per_atom": 2, "magnetic_order": "none"}, "notes_on_the_results": {"notes": ["Aligned by the mean electrostatic potential, HSE06's valence-band top lies 0.39 eV below r²SCAN's, and its conduction-band bottom 0.22 eV above r²SCAN's, whose gap is 1.04 eV with the supercell's settings. Unless it is said below, a deep level stays put while those edges move, so its depth changes by that edge's shift.", "The level (+1/0) is shallow: no deeper state of its electron was found by a search that began in PBEsol, and a hydrogen-like model with a calculated band mass of 0.14 free-electron masses binds it by roughly 0.018 eV. No negative state was found to be stable in the gap (though the crossing (+1/−1) lies only 0.29 eV inside the conduction band).", "At a charge of +1, it has 1 S at 2.16 Å and 3 Se at 2.31 Å, where Ga had 1 S at 2.31 Å and 3 Se at 2.42 Å.", "At a charge of −1 it or the atoms near it can rearrange, but the best such structure that was found misses being stable by 0.60 eV where it comes nearest: it has 1 S at 2.30 Å, 2 Se at 2.47 Å and 1 Ag at 2.78 Å, where Ga had 1 S at 2.31 Å and 3 Se at 2.42 Å (of which 1 Se is now 3.76 Å away), and lies 1.6 Å off the site.", "These energies put the crystal 2 meV per atom above its competing phases of other formulas, which is within the functional's error, so it is taken as level with them, which narrows the chemical potentials' range or fixes them.", "With the Fermi level less than 0.25 eV above the valence-band top its energy is below zero, so it would form until it had pushed the Fermi level back."]}, "run_times": {"this_property": ["Our DFT code, r²SCAN single point (8 atoms, 60 k-points): 11 s on 4 vCPUs (AMD EPYC).", "Our DFT code, HSE06 single point with band energies (8 atoms, 75 k-points, bands at 1 k-point): 1.7 min on 16 vCPUs (AMD EPYC).", "Our DFT code, r²SCAN single point with band energies (8 atoms, 5×5×5 k-mesh, bands at 4 k-points): 20 s on 4 vCPUs (AMD EPYC).", "Our DFT code, r²SCAN DFPT Γ-point phonons, permittivity and Born charges with their ground state (8 atoms, 135 k-points, 594-point k-mesh for the density and further k-points of its own for the field's response): 5.2 min on 16 vCPUs (AMD EPYC).", "pydefect, finite-size charge corrections, 11 runs: 2 to 3 s each on 4 vCPUs (AMD EPYC), summing to 23 s.", "Its runs, timed or not, include those on the perfect crystal, and any on an element, but not those behind its hull of competing phases."]}}